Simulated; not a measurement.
{"formula": "KIBr4", "space_group": "I4/mcm", "property": "relaxed structure and formation energy", "method": {"name": "r²SCAN+rVV10", "program": "dft"}, "notes": ["A learned potential took the relaxation's first steps, and DFT finished it. No distortion of lower symmetry was looked for, except any that an order of spins or orbitals brings, so the crystal may be unstable against one.", "The values with spin–orbit coupling rest on a further run, with no atom moved. All the others leave it out.", "The hull is built from a list of measured and predicted phases of these elements, in the same method. Most of those were relaxed by a learned potential and then loosely by DFT, which in a few left the potential's cell as it was.", "The formation energy is relative to bcc K, solid I₂ and solid Br₂.", "The gap of a halide in r²SCAN+rVV10 is typically 25 to 35% too narrow, by our tests.", "With spin–orbit coupling a gap in r²SCAN+rVV10 is usually too narrow, so it needn't be nearer the real one than the gap without."], "values": {"formation_energy_eV_per_atom": -0.719, "energy_above_hull_meV_per_atom": 0, "cohesive_energy_eV_per_atom": 2.1, "band_gap_eV": 2.02, "gap_is_direct": false, "least_direct_gap_eV": 2.09, "density_g_per_cm3": 3.76, "volume_Å3_per_atom": 35.7, "magnetic_order": "none", "formation_energy_with_spin_orbit_eV_per_atom": -0.719, "band_gap_with_spin_orbit_eV": 1.88, "least_direct_gap_with_spin_orbit_eV": 1.93, "dimensions_of_bonding": 3, "is_polar": false, "nearest_neighbours_Å": {"I–Br": 2.69, "K–Br": 3.31}, "neighbours": {"K": "8 Br at 3.31 Å", "I": "4 Br at 2.69 Å [IBr₄ square]", "Br": "1 I at 2.69 Å and 2 K at 3.31 Å"}, "lowest_mixture_of_other_formulas": [{"formula": "KBr3", "space_group": "Pnma", "share_of_atoms": 0.667, "formation_energy_eV_per_atom": -1.036, "structure_is_by_analogy": true}, {"formula": "IBr", "space_group": "Cmcm", "share_of_atoms": 0.333, "formation_energy_eV_per_atom": -0.07, "structure_is_from": "the Materials Project"}], "energy_above_that_mixture_meV_per_atom": -5}, "structure": {"cell": {"a": 7.869, "c": 13.839}, "sites": [["K", "4a", 0, 0, 0.25], ["I", "4d", 0, 0.5, 0], ["Br", "16l", 0.1738, 0.6738, 0.1355]], "relaxed_in": "r²SCAN+rVV10", "before_relaxation": {"source": "a calculated one from the Alexandria database", "space_group": "I4/mcm", "cell": {"a": 8.189, "c": 14.202}, "sites": [["K", "4a", 0, 0, 0.25], ["I", "4d", 0, 0.5, 0], ["Br", "16l", 0.168, 0.668, 0.1332]]}}, "notes_on_the_results": {"notes": ["Another structure of this formula, one built by analogy with a form of KAuBr₄, in space group P2_1/c, lies 2 meV per atom above the crystal, which counts as a tie, and its volume is about 3% smaller.", "The relaxed crystal is itself among the listed phases, one from Alexandria.", "No moments survive from a start with parallel spins.", "The band gap is indirect, from a point near k = (0.22, 0.22, 0.64) to the zone-boundary point k = (0.5, 0.5, 0). The least direct gap lies at the zone-boundary point k = (0.5, 0.5, 0). Here k is in the reciprocal axes of the conventional cell."], "on_the_method": {"known_error": "On compounds with a large volume per atom in our tests, it missed measured formation enthalpies by 0.06 eV per atom and volumes by 1.7% on average. Its competing phases and elements may have used any of our builds. Put on one zero, their energies agreed within 0.13 meV per atom in nine of ten, but about one magnetic run in fifty ended in another state."}}, "run_times": {"relaxation_and_ground_state": ["The learned potential PET-MAD, first guess at the structure, which DFT may not use (12 atoms): 15 s on 4 vCPUs (AMD EPYC).", "r²SCAN+rVV10 single point, 2 runs (12 atoms): 8 s (3×3×3 k-mesh, spin-polarised) and 14 s (16 k-points) on 4 vCPUs.", "r²SCAN+rVV10 relaxation (12 atoms, 3×3×3 k-mesh, 7 steps): 36 s on 4 vCPUs (Intel Xeon).", "r²SCAN+rVV10 relaxation (12 atoms, 5×5×5 k-mesh, 5 steps): 17 s on 16 vCPUs (Intel Xeon).", "r²SCAN+rVV10 single point with band energies, 2 runs (12 atoms, 3×3×3 k-mesh): 10 s (bands at 45 k-points) and 11 s (bands at 42 k-points) on 16 vCPUs (Intel Xeon).", "r²SCAN+rVV10 single point with band energies (12 atoms, 3×3×3 k-mesh, bands at 10 k-points): 6 s on 4 vCPUs (AMD EPYC).", "r²SCAN+rVV10+SOC single point with band energies, 2 runs (12 atoms, 16 k-points): 11 s (bands at 10 k-points) and 34 s (with a search for the band edges over many further k-points) on 16 vCPUs (Intel Xeon).", "Together these used 27 vCPU-minutes."]}}